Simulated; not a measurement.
{"formula": "Ba3SbN", "space_group": "P6_3/mmc", "property": "point defect", "of": {"defect": "N on Sb's site"}, "method": {"name": "HSE06 supercell at one k-point, with the atoms held where r²SCAN+rVV10 left them after a search in PBEsol, and corrected for its size", "program": "VASP 6.6.1, with our DFT code for the band gap and the permittivities, and pydefect 0.10.1 for the correction"}, "notes": ["Charges from +4 to −2 were calculated, in a supercell of 50 atoms whose images lie 10.0 Å apart. There, at one mean-value k-point, away from Γ, VASP relaxed 25 defect structures with PBEsol, and then, with r²SCAN+rVV10, the best at each charge that the defect held. A relaxation stops, often at its first step in the second functional, once it is predicted to gain under 4 meV more in the first or 8 meV in the second, and that gain is counted. One that runs out of steps may have up to 50 meV left. The size correction (after Kumagai and Oba) uses a static permittivity of 25 to 49 by axis.", "An electron that might trap itself beside it wasn't sought. Only the nearest neighbours are listed, so longer bonds may be left out.", "The remaining notes are on the crystal's structure and ground state.", "Without spin–orbit coupling, a narrow gap in r²SCAN+rVV10 of a compound of Sb, Te, Hg or Tl can be too wide as well as too narrow."], "caution": "Some of these results are doubtful; see the notes after them.", "values": {"host_band_gap_eV": 1.43, "stable_charges": null, "transition_levels": [{"charges": "+3/0", "above_valence_band_eV": null, "below_conduction_band_eV": null}, {"charges": "0/-1", "above_valence_band_eV": 1.24, "below_conduction_band_eV": 0.2}]}, "structure": {"cell": {"a": 7.529, "c": 6.627}, "sites": [["Ba", "6h", 0.8396, 0.6792, 0.25], ["Sb", "2c", "1/3", "2/3", 0.25], ["N", "2a", 0, 0, 0]], "relaxed_in": "r²SCAN+rVV10", "starting_structure": "a calculated one from the Materials Project"}, "ground_state": {"method": "r²SCAN+rVV10", "program": "our DFT code", "energy_above_hull_meV_per_atom": 0, "magnetic_order": "none"}, "notes_on_the_results": {"notes": ["VASP then ran HSE06 on seven of the defect's structures and on the perfect cell, with the atoms held. Those are the states that were stable in r²SCAN or might become so, and the hybrid hasn't tested any other charge. The valence-band top is the perfect cell's highest level, moved by r²SCAN's step from its k-point to the true top, and the gap of 1.4 eV is HSE06's by our DFT code. These values leave out spin–orbit coupling, which narrows the ground state's gap by 0.09 eV.", "The study in r²SCAN has these doubts. The closed shell at a charge of +2 came out unstable beside a stable open one, from whose structure it wasn't started. So a lower form or spin of it may have been missed, and its energy and levels aren't settled. The hybrid ran only on its structures, so a level beside a charge of +2 isn't settled here either.", "As the Fermi level rises through the gap, the defect's charge seems to go from +3 to 0, then −1. (+3/0) isn't settled, and came out 0.31 eV above the valence-band top and 1.12 eV below the conduction-band bottom. It takes more than one electron at once (negative U), and there the charge +2 lies 0.19 eV higher and +1 lies 1.02 eV higher. (0/−1) lies 1.24 eV above the valence-band top and 0.20 eV below the conduction-band bottom.", "Counting from the valence-band top, the study from r²SCAN+rVV10's energies, in the same gap, has (+3/0) at 0.18 eV. Not all of that study's levels are settled.", "At a charge of 0, it has 6 Ba at 2.64 to 4.02 Å, where Sb had 12 Ba at 3.77 to 4.01 Å (of which 6 Ba are now 4.58 to 5.25 Å away), and lies 1.4 Å off the site. At a charge of −1, with one unpaired electron and 36% of the atoms' spin on one N, it has 6 Ba at 2.56 to 4.16 Å, where Sb had 12 Ba at 3.77 to 4.01 Å (of which 6 Ba are now 4.64 to 5.53 Å away), and lies 1.7 Å off the site, and 2 Ba atoms have moved 0.6 to 0.7 Å towards the defect's site. At a charge of +3, with one unpaired electron and 84% of the atoms' spin on two N, it has 6 Ba at 2.56 to 4.13 Å, where Sb had 12 Ba at 3.77 to 4.01 Å (of which 6 Ba are now 4.24 to 5.46 Å away), and lies 1.5 Å off the site, and one N atom has moved 1.3 Å towards the defect's site, and two N have formed a bond of 1.36 Å.", "At a charge of +3, HSE06 leaves a force of 0.9 eV/Å, net of any in the perfect cell, on an atom, so that state might gain up to some tenths of an eV by relaxing.", "The remaining notes are on the crystal's structure and ground state.", "Learned potentials relaxed some other structures of this formula and put them higher, and DFT didn't calculate them, so one may still be lower."], "on_the_method": {"known_error": "This sort of defect wasn't checked systematically, but donors' levels deeper than 0.1 eV were 0.3 eV from measured ones on average, and anion vacancies' 0.5 eV."}}, "run_times": {"this_property": ["Our DFT code, r²SCAN single point, 2 runs (10 atoms): 8 s (36 k-points) and 11 s (150 k-points) on 4 vCPUs.", "Our DFT code, r²SCAN single point with band energies, 2 runs (10 atoms, 36 k-points): 10 s (bands at 3 k-points) and 16 s (bands at 40 k-points) on 4 vCPUs (AMD EPYC).", "Our DFT code, HSE06 single point with band energies (10 atoms, 4×4×4 k-mesh, bands at 2 k-points): 89 s on 16 vCPUs (AMD EPYC).", "Our DFT code, r²SCAN single point with band energies (10 atoms, 80 k-points, bands at 4 k-points): 9 s on 4 vCPUs (AMD EPYC).", "Our DFT code, r²SCAN DFPT Γ-point phonons, permittivity and Born charges with their ground state (10 atoms, 80 k-points, 252-point k-mesh for the density and further k-points of its own for the field's response): 62 s on 16 vCPUs (AMD EPYC).", "pydefect, finite-size charge corrections, 36 runs: 2 to 3 s each on 4 vCPUs, summing to 79 s.", "Its runs, timed or not, include those on the perfect crystal, and the semilocal search for the defect's structures."]}}